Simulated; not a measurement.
{"formula": "Ti3AlC2", "space_group": "P6_3/mmc", "property": "surface energy and work function", "of": {"face": "(1 0 -1 2)", "termination": "half a plane of Al2C2, with Ti at 0.26 Å beneath it as cut"}, "method": {"name": "r²SCAN on a slab", "program": "dft", "known_error": "In our r²SCAN tests, work functions were 0.2 eV too low on average and up to 0.7 (37 faces of 16 crystals), and five elements' mean surface energies within 21% of measurement; compounds' are untested."}, "notes": ["The surface stress is rough: in our test on one face of a metal, it went from 0.8 to 1.9 N/m with the mesh and the thickness.", "The cut leaves half of one plane on each side, and a face that ends in a whole plane can have very different values.", "The cut breaks 30.3 Ti–Ti (2.96 to 3.07 Å), 16.8 Ti–C (2.07 to 2.19 Å), 6.7 Al–Al (3.07 Å) and 6.7 Ti–Al (2.90 Å) bonds per nm², for the two new faces together.", "The slab is bare and stoichiometric. A learned potential (PET-OMat) chose its cut and starting positions, from which r²SCAN relaxed it. A reconstruction may have been missed, and no other thickness was tried."], "structure": {"cell": {"a": 3.069, "c": 18.631}, "sites": [["Ti", "2a", 0, 0, 0], ["Ti", "4f", "1/3", "2/3", 0.1271], ["Al", "2b", 0, 0, 0.25], ["C", "4f", "1/3", "2/3", 0.5694]], "relaxed_in": "r²SCAN", "starting_structure": "a calculated one from the Materials Project", "slab": {"atoms": 48, "thickness_A": 10.2, "surface_cell": {"a": 3.07, "b": 19.37, "gamma": 90.0}}}, "values": {"surface_energy_J_per_m2": 2.63, "work_function_eV": 4.5, "tensile_surface_stress_averaged_over_directions_N_per_m": 0.5, "outer_atoms_move_out_from_slab_middle_A": {"Al": -0.36, "C": -0.25}}, "ground_state": {"method": "r²SCAN", "program": "dft", "energy_above_hull_meV_per_atom": 0, "magnetic_order": "none"}, "run_times": {"this_property": ["The learned potential PET-OMat, screening and relaxations of candidate slabs, 4 runs: from 50 s (at most 112 atoms, 1 face) to 2.8 min (at most 112 atoms, 13 faces) on 16 vCPUs (Intel Xeon), summing to 6.0 min.", "r²SCAN relaxation in a fixed cell, 4 runs (cell with vacuum): from 16 s (12 atoms, 144 k-points, 4 steps) to 8.4 min (48 atoms, 24 k-points, 6 steps) on 16 vCPUs, summing to 23 min.", "r²SCAN single point, 4 runs (12 atoms): from 11 s (1,296 k-points) to 2.2 min (1,404 k-points) on 4 vCPUs, summing to 4.1 min.", "r²SCAN single point, 3 runs (48 atoms, 54 k-points, cell with vacuum): 80 to 98 s each on 16 vCPUs (AMD EPYC), summing to 4.4 min.", "Together these used 9.3 vCPU-hours.", "These runs were for 4 cuts of its faces together."]}}